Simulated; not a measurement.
{"formula": "Co3OF5", "space_group": "Pmn2_1", "property": "altermagnetism and spin splitting", "method": {"name": "r²SCAN+U (U = 2.3 eV on Co)", "program": "dft", "known_error": "Its classing of a given order agreed with a second analysis for all 137 antiferromagnets in our tests, and r²SCAN overstated the largest splitting by 40% in the one metal that we set against photoemission (Yang et al., arXiv:2405.12575)."}, "notes": ["These values belong to the calculated collinear order, which may well not be the real one, and another order would have others.", "The remaining notes are on the crystal's structure and ground state.", "In our tests on five chlorides and bromides, the gap in r²SCAN with a U was up to 1.5 eV too narrow. We have tested no fluoride, whose gap may be several eV too narrow.", "r²SCAN+U can choose the wrong magnetic order, or give one to a crystal that really has none."], "values": {"is_altermagnet": true, "largest_spin_moment_within_a_sphere_μB": 2.82, "wave_type": "d", "mean_splitting_in_the_top_1_eV_of_filled_states_eV": 0.029, "mean_splitting_in_the_bottom_1_eV_of_empty_states_eV": 0.025, "largest_splitting_in_those_filled_states_eV": 0.217, "is_clearly_below_other_sorts_of_order": null, "best_other_order_less_best_altermagnet_meV_per_magnetic_atom": 3.8}, "structure": {"cell": {"a": 9.417, "b": 4.652, "c": 4.616}, "sites": [["Co", "2a", 0, 0.2114, 0], ["Co", "4b", 0.1604, 0.7502, 0.4606], ["O", "2a", 0, 0.9448, 0.2656], ["F", "2a", 0, 0.5249, 0.6867], ["F", "4b", 0.1652, 0.0518, 0.7717], ["F", "4b", 0.1669, 0.4376, 0.161]], "relaxed_in": "r²SCAN+U (U = 2.3 eV on Co)", "starting_structure": "a calculated one from the Materials Project"}, "ground_state": {"method": "r²SCAN+U", "program": "dft", "energy_above_hull_meV_per_atom": 47, "magnetic_order": "antiferromagnetic", "kind_of_order_is_decided_in_this_method": false}, "notes_on_the_results": {"notes": ["In the calculated order, spins are parallel out to 3.21 Å, and opposed in all of the Co1–Co2 pairs at 3.38 Å and in all at 3.62 Å. An element's sites are numbered as they come in the structure. The real crystal's pattern can be another.", "It is an altermagnet, of d-wave type. No translation or inversion takes one spin's atoms to the other's, but a twofold screw rotation does. So the two spins' bands are split, with a sign that changes across two surfaces through Γ. Of the orders that were searched, the best that isn't an altermagnet lies 3.8 meV per Co higher. That compares the best order of each sort on the structure and k-points of the search's rougher runs, and so leaves out what each gains by relaxing. An order that alternates from cell to cell is no altermagnet. For each of the 7 distinct ways to double the cell, the one that is most like this order was also run, with no atom moved from this order's own relaxed structure. The lowest of those, which alternates across the (010) planes, lies 9.1 meV per Co higher. The energy that is given for the best other order counts the lowest of the doubled cells too.", "The splittings leave out spin–orbit coupling, and are between each band and the same band of the other spin at its k-point. A mean splitting is over a mesh of 1,009 k-points that is skewed to keep off the planes where symmetry allows no splitting. The largest splitting found in the top 1 eV of the filled states is 0.22 eV, between −0.40 and −0.19 eV from the valence top, at a point near k = (0.03, 0.23, 0.24). Bands are paired in order of energy, which understates a splitting where they cross. Here k is in the reciprocal axes of the conventional cell."]}, "run_times": {"this_property": ["r²SCAN+U single point with band energies, 2 runs (18 atoms, 180 k-points, bands at 252 k-points, spin-polarised): 61 s to 2.0 min each on 16 vCPUs (Intel Xeon).", "r²SCAN+U single point, 8 runs (spin-polarised): from 30 s (18 atoms, 128 k-points) to 6.0 min (36 atoms, 64 k-points) on 16 vCPUs, summing to 22 min.", "Together these used 6.7 vCPU-hours."]}}